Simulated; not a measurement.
{"property": "charge levels of a point defect", "host": "litharge-type SnO", "formula": "SnO", "space_group": "P4/nmm", "defect": "Na on a site of Sn", "symbol": "Na_Sn", "method": "The defects' values and the gaps are calculated by DFT, and not measured. The main ones are the hybrid HSE06's, with r²SCAN's beside them where those were obtained. The program is the DFT code, a plane-wave PAW code, at 420 eV, with one mean-value k-point in each supercell. In every functional the cell is held at r²SCAN's lattice, and the host's sites and the distances between them are r²SCAN's. At each charge r²SCAN relaxed many starts in the small cell (sites, bonds made or broken, spins and random moves), and the best of those in the main cell. HSE06 then relaxed the best few at the charges that might be stable, with further starts where a carrier might settle on one atom. Charged cells have Kumagai and Oba's correction (Phys. Rev. B 89, 195205), by our own code, with the static permittivity. Band edges are the perfect crystal's in the same functional, a hybrid's from a coarse mesh plus r²SCAN's change to a fine one, and they aren't shifted to the measured gap. As a check of the size, r²SCAN's lowest structures were relaxed again in the large cell. There is no spin–orbit coupling, dispersion term or vibrational energy. Each run's spin is collinear and fixed. Open shells with no net spin were tried only on dangling bonds in a covalent crystal, or where some moments had turned over by themselves. Holes on separate anions were mostly tried only with parallel spins, so their net spin is undecided.", "known_error": "Against 60 measured levels of pairs, most of them in Si and none a deep one in an oxide, this method's HSE06 missed by 0.09 eV on average and by at most 0.42, so close levels or spins may be in the wrong order, and 14 of the 60 came out metastable or at or beyond a band's edge. Against 18 measured binding energies HSE06 missed by 0.21 eV on average and by at most 0.74, nearly always binding too strongly. Other functionals' values weren't checked against measurements. Levels in wide-gap oxides and nitrides are probably less sure, since they move with the share of exact exchange. The large cell moved about 95% of r²SCAN's levels and bindings by 0.09 eV or less, though it tends to move a layered host's further. Searching 61 defects again, with three times the random moves, found a lower state in HSE06 for 5 of them, by 0.2 to 0.5 eV, and at 7 of 183 stable charges.", "definitions": "Each charge has the lowest sites, shape and spin that were found for it, so a level may join states on unlike sites. Levels are thermodynamic. Stable charges, structures and unlabelled values are HSE06's. A level at or just beyond an edge is of a localised state, and may lie inside the real gap, above all where HSE06's is too narrow. Another functional's values are for the same charges, from its own valence band, and may lie outside its own gap. They're left out where no such state was obtained in it, or its lowest isn't counted. A state isn't counted if a carrier has over 30% of its weight spread on the far half of the atoms, so shallow, hydrogen-like levels are missing, and such a donor or acceptor shows as charged across the gap. Nor is one in which the host breaks down at an extreme charge, by joining its anions with more holes than the parts bring or by further atoms leaving their sites, though most that have a milder charge's shape do count, as do most pairs with v_O at +2. Such states weren't searched in full. A state's energy is its cell's less the perfect cell's, with its electrons exchanged at the valence band's top and no reservoir for its atoms. Its nearest atoms are in Å from its middle. An atom's moment is the spin in its share of the cell, which can be a neighbour's dangling bond's. A small v is a vacancy.", "notes_with_values_in_HSE06_unless_they_name_another_method": [], "band_gap_eV": {"HSE06": 0.61, "r2SCAN": 0.37}, "stable_charges_in_HSE06": [-1], "charge_transition_levels": [], "states": [{"method": "HSE06", "charge": -1, "stable_for_fermi_levels_eV": [0.0, 0.61], "net_spin_μB": 0, "structure": "One Na lies on a 4-fold site of Sn, with 4 O at 2.31 to 2.32 Å.", "energy_eV": {"HSE06": 4540.866}, "of_which_Kumagai_Oba_correction_eV": 0.205, "nearest_atoms": ["Na 0.00 0.00 0.00", "O -0.01 -2.03 1.10", "O 0.01 2.03 1.10", "O 2.05 -0.02 1.08", "O -2.05 0.02 1.09"]}], "search": {"charges_tried": [-3, -2, -1, 0], "r2SCAN_relaxations_in_the_small_cell": 122, "r2SCAN_relaxations_in_the_main_cell": 4, "HSE06_relaxations": 1}, "host_crystal": {"lattice": "relaxed in r²SCAN", "primitive_cell_Å": ["3.8076 0.0000 0.0000", "0.0000 3.8076 0.0000", "0.0000 0.0000 4.9395"], "atoms_Å": ["Sn 0.9519 0.9519 1.1471", "Sn 2.8557 2.8557 3.7924", "O 2.8557 0.9519 0.0000", "O 0.9519 2.8557 0.0000"], "static_permittivity_in_r2SCAN_xx_yy_zz": [20.8, 20.8, 11.6], "supercells": {"small": {"atoms": 72, "nearest_image_Å": 11.3}, "main": {"atoms": 120, "nearest_image_Å": 13, "matrix": [[-1, -2, 2], [2, 1, 2], [-2, 3, 0]], "k_point": [0.23, -0.23, -0.25]}, "large": {"atoms": 240, "nearest_image_Å": 17}}}, "run_times": ["search of many r²SCAN relaxations, four at a time, in the small cell, 4 runs (72 atoms): 336 to 1,126 s each on 16 vCPUs (AMD EPYC).", "r²SCAN relaxation, in the main cell, 5 runs: 53 to 142 s each on 8 vCPUs (AMD EPYC).", "HSE06 band edges, in the primitive cell (4 atoms): 7 s on 32 vCPUs (AMD EPYC).", "r²SCAN band edges, in the primitive cell, 2 runs (4 atoms): 6 to 8 s each on 32 vCPUs (AMD EPYC).", "HSE06 relaxation, in the main cell, 2 runs: 6 s each on one H100.", "r²SCAN relaxation, in the large cell, 2 runs: 5 to 6 s each on one H100."]}